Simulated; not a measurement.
{"formula": "Ba2SrCaO4", "space_group": "P2/m", "property": "electric field gradients and quadrupole couplings", "method": {"name": "r²SCAN", "program": "dft", "known_error": "In our tests on 74 crystals, 83 quadrupole couplings of various elements lay typically 10% from the measured ones, and within 25% four times in five, though small ones can be far off."}, "notes": ["The gradients are for atoms at rest. Vzz is the tensor's principal value of largest size. A coupling is the size of eQVzz/h, for the isotope's tabulated quadrupole moment Q (Stone, IAEA, INDC(NDS)-0833, 2021). A site's number counts its element's sites in the structure's order.", "The remaining notes are on the crystal's structure and ground state.", "The gap in r²SCAN is typically 20 to 30% too narrow, by our tests."], "values": {"sites": {"Ba1": {"Vzz_1e21_V_per_m2": -9.42, "asymmetry": 0.26, "isotope": "137Ba", "quadrupole_coupling_size_MHz": 53.8, "highest_NQR_line_MHz": 27.2}, "Ba2": {"Vzz_1e21_V_per_m2": -12.5, "asymmetry": 0.31, "isotope": "137Ba", "quadrupole_coupling_size_MHz": 71.3, "highest_NQR_line_MHz": 36.2}, "Sr": {"Vzz_1e21_V_per_m2": 4.72, "asymmetry": 0.39, "isotope": "87Sr", "quadrupole_coupling_size_MHz": 34.8, "highest_NQR_line_MHz": 5.73}, "Ca": {"Vzz_1e21_V_per_m2": 1.32, "asymmetry": 0.08, "isotope": "43Ca", "quadrupole_coupling_size_MHz": 1.3, "highest_NQR_line_MHz": 0.279}, "O1": {"Vzz_1e21_V_per_m2": 1.3, "asymmetry": 0.01, "Vzz_axis": "along its bonds to Ba and Ca", "isotope": "17O", "quadrupole_coupling_size_MHz": 0.804, "highest_NQR_line_MHz": 0.241}, "O2": {"Vzz_1e21_V_per_m2": -1.35, "asymmetry": 0.27, "Vzz_axis": "along its bonds to Ba and Sr", "isotope": "17O", "quadrupole_coupling_size_MHz": 0.833, "highest_NQR_line_MHz": 0.246}}}, "structure": {"cell": {"a": 6.422, "b": 3.712, "c": 6.491, "beta": 109.21}, "sites": [["Ba", "1a", 0, 0, 0], ["Ba", "1e", 0.5, 0.5, 0], ["Sr", "1f", 0, 0.5, 0.5], ["Ca", "1g", 0.5, 0, 0.5], ["O", "2m", 0.2499, 0, 0.7283], ["O", "2n", 0.2635, 0.5, 0.2737]], "relaxed_in": "r²SCAN", "starting_structure": "a calculated one from the Alexandria database"}, "ground_state": {"method": "r²SCAN", "program": "dft", "energy_above_hull_meV_per_atom": 72, "magnetic_order": "none"}, "notes_on_the_results": {"notes": ["By Löwdin's projections, O1's p orbital along the axis of Vzz holds 1.66 electrons, and the two across it 1.68 each on average; O2's p orbital along the axis of Vzz holds 1.69 electrons, and the two across it 1.67 each on average. These counts move charge from anions to cations, so they compare only between sites with like neighbours, and to about 0.03 electron. In our tests an imbalance of under 0.2 electron followed the gradient poorly."]}, "run_times": {"this_property": ["r²SCAN single point with electric field gradients (8 atoms, 250 k-points): 12 s on 4 vCPUs (AMD EPYC).", "r²SCAN single point (8 atoms, 250 k-points): 17 s on 4 vCPUs (AMD EPYC).", "Together these used 1.9 vCPU-minutes."]}}